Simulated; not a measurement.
{"property": "hyperfine couplings of a paramagnetic defect, as ESR and ENDOR would see them", "host": "β-Si₃N₄", "formula": "Si3N4", "defect": "C on a site of Si next to Ti on a site of Si", "symbol": "C_Si–Ti_Si", "charge": 1, "spin_S": "1/2", "method": "Every coupling is calculated by DFT, and not measured, in the plane-wave PAW program VASP 6.6.1 (a patched build), with the tensors as in Szász, Hornos, Marsman and Gali (Phys. Rev. B 88, 075202). Each is under its method's name: the screened hybrid HSE06; DD-PBE0, an unscreened hybrid with a share of 1/ε∞ = 0.248 of exact exchange (with ε∞ from r²SCAN in our DFT code); the meta-GGA r²SCAN; or the GGA PBEsol. With less exact exchange a trapped carrier tends to spread further. The cell has 168 sites, on r²SCAN's lattice from our DFT code, with the Γ point alone, a cutoff of 400 eV and the PAW files C, N, Si_GW and Ti_sv. The starting structure and the spin came from an earlier search over sites, shapes and spins, in r²SCAN and HSE06 in our DFT code. HSE06 relaxed it at that spin, aiming at forces under 0.05 eV/Å. Each method was then made self-consistent at that one structure and spin, from HSE06's orbitals. The contact term includes VASP's perturbative term for the core's polarisation at C, N and Ti, which VASP finds with a GGA's potential in every method. It leaves out the frozen core's polarisation at Si. The calculation is scalar-relativistic, with no spin–orbit coupling, and so has no g shift and no orbital term. It has no vibrations either. Nuclear spins, moments and abundances are from EasySpin's table, after Stone (IAEA INDC(NDS)-0658 and 0650).", "lab_check": "For nuclei other than transition-metal guests' own, the method passed its check against 73 measured couplings of 45 centres: HSE06's median error in a coupling's size was 7%, with 65 within 30%. DD-PBE0's was 7%, r²SCAN's 10% and PBEsol's 19%. HSE06's median error in 16 measured quadrupole couplings' sizes was 8%, and 58 of 71 centres had the point group of their source's model. Signs weren't checked, and many of the measured values were read from abstracts or from others' tables. Another 8 measured centres have no finished calculation.", "known_error": "In tests in HSE06 on a few centres, the largest coupling of the atom with the most spin changed by up to 7% in a cell twice as large (5 centres, in SiC, AlN, Si₃N₄ and HfO₂), by up to 3% with a higher cutoff and finer grids (9 centres), and by under 1% when relaxed further (10). In the first two of those tests, weaker couplings changed by up to 11% and 6%. All of those were at the Γ point. For five more centres in smaller cells of InGaZnO₄, In₂O₃ and ZnO, three of them at a mean-value point, the higher cutoff and finer grids changed none by over 4%. In narrower gaps the spin reaches further, and the errors are larger: for Se⁺ in Si, in PBEsol, 512 sites on a mesh changed the nearest Si's coupling by about 20%, and a weaker one by over a factor of two. Each PAW file was tested on a few small radicals or free ions, against all-electron X2C in PySCF in the same functional, with the coupling's operator by our own code. Each isotope below has VASP's error in a for the worst test with s-like spin, and for the worst with pure p or d spin, whose a comes from polarisation alone, where there was such a test. Those errors are percentages of the all-electron HSE06 value, and a positive one lies on the side away from zero. With p or d spin, much of r²SCAN's and PBEsol's difference from HSE06 in a is this error in the core's treatment, so b and the atoms' spins compare the functionals more fairly. The field gradients weren't tested in that way. Quadrupole couplings of B, Zn, Ga, Ge and In may be somewhat off. Searching 61 defects again, with three times the random moves, found a lower state at 7 of their 183 stable charges (4%).", "definitions": "Couplings are for H = S·A·I, with the state's whole spin S, and include the sign of the isotope's magnetic moment. The isotropic part a is the contact term. The axial part b is half of the dipolar principal value of largest size, so an axial tensor has a + 2b along its axis and a − b across it. At g = 2, 28.0 MHz splits a line by 1 mT. Vzz is the electric field gradient's principal value of largest size, and η is |Vxx − Vyy|/|Vzz|. In the methods other than HSE06, b and Vzz are from the principal values whose axes lie nearest to HSE06's. An atom's spin is the net spin, in electrons, of all the space that is nearer to it than to any other atom, so a vacancy's is shared among its neighbours. The parts by angular momentum are those within its PAW sphere, which misses much of a diffuse orbital and can take in some of a neighbour's. Places are in Å from the defect's middle. They and the axes are in the Cartesian frame of the primitive cell below. A small v is a vacancy.", "structure_in_HSE06": {"in_words": "One C lies 0.76 Å from a 4-fold site of Si, with 3 N at 1.36 to 1.39 Å. One Ti lies on a 4-fold site of Si, with 4 N at 1.85 to 1.97 Å. Those two atoms are 2.97 Å apart.", "atoms_as_element_x_y_z_spin": ["C -0.34 0.14 1.44 0.00", "Ti 0.34 -0.14 -1.44 0.00", "N -0.03 0.77 0.28 0.00", "N -1.09 -1.02 1.39 0.00", "N 0.01 0.70 2.65 0.00", "N -1.13 -1.26 -1.57 0.00", "N 1.79 -1.34 -1.46 0.08", "N 0.31 0.77 -3.09 0.00", "N 1.80 -1.34 1.31 0.78"]}, "spin_on_all_atoms_by_element": {"HSE06": {"C": 0.0, "N": 0.98, "Si": 0.02, "Ti": 0.0}, "DD-PBE0": {"C": 0.0, "N": 0.98, "Si": 0.02, "Ti": 0.0}, "r²SCAN": {"C": 0.0, "N": 0.99, "Si": 0.01, "Ti": 0.0}, "PBEsol": {"C": 0.0, "N": 0.97, "Si": 0.03, "Ti": 0.0}}, "isotopes": {"¹³C": {"I": "1/2", "γ/2π_MHz/T": 10.708, "natural_abundance_percent": 1.07, "tests_on_radicals": {"with s-like spin": {"all_electron_a_in_HSE06_MHz": 288, "VASP's_error_percent": {"HSE06": 1, "r²SCAN": 9, "PBEsol": 5}}, "with pure p spin": {"all_electron_a_in_HSE06_MHz": 83.2, "VASP's_error_percent": {"HSE06": 5, "r²SCAN": 40, "PBEsol": 19}}, "VASP's_error_in_b_in_HSE06_percent": 3}}, "⁴⁷Ti": {"I": "5/2", "γ/2π_MHz/T": -2.404, "Q_barn": 0.302, "natural_abundance_percent": 7.44, "tests_on_radicals": {"with pure d spin": {"all_electron_a_in_HSE06_MHz": 54.8, "VASP's_error_percent": {"HSE06": 21, "r²SCAN": -7}}, "with s-like spin": {"all_electron_a_in_HSE06_MHz": -40.1, "VASP's_error_percent": {"HSE06": -18, "r²SCAN": 28, "PBEsol": -20}}, "VASP's_error_in_b_in_HSE06_percent": 6}}, "¹⁴N": {"I": "1", "γ/2π_MHz/T": 3.078, "Q_barn": 0.02044, "natural_abundance_percent": 99.632, "tests_on_radicals": {"with s-like spin": {"all_electron_a_in_HSE06_MHz": 127, "VASP's_error_percent": {"HSE06": 2, "r²SCAN": 13, "PBEsol": 5}}, "with pure p spin": {"all_electron_a_in_HSE06_MHz": 26.2, "VASP's_error_percent": {"HSE06": 6, "r²SCAN": 67, "PBEsol": 22}}, "VASP's_error_in_b_in_HSE06_percent": 3}}, "²⁹Si": {"I": "1/2", "γ/2π_MHz/T": -8.465, "natural_abundance_percent": 4.6832, "tests_on_radicals": {"with s-like spin": {"all_electron_a_in_HSE06_MHz": -416, "VASP's_error_percent": {"HSE06": 1, "r²SCAN": -5, "PBEsol": 2}}, "with pure p spin": {"all_electron_a_in_HSE06_MHz": -145, "VASP's_error_percent": {"HSE06": 3, "r²SCAN": -15, "PBEsol": 8}}, "VASP's_error_in_b_in_HSE06_percent": -1}}}, "about_the_shells": "No symmetry was imposed on the runs. The approximate point group has those of the crystal's operations that keep the nearby atoms within 0.07 Å (0.2 Å in a flexible network, if its bonds match), and the main spins and their couplings within 15%, in HSE06 or on a mesh if one was run. Spins and tensors are averaged over it, since the supercell and its k-point often have less symmetry than the defect. Where they split like nuclei by more than that, the group found is too low. A shell is the nuclei of one element that lie about as far from the defect's middle and whose principal values match within about 5% of the largest, by symmetry or by chance. Its values are their mean, and its place, neighbours and axis are those of one of them. Only the defect's own atoms, those with the most spin and the most strongly coupled are given, and none that lies nearly as close to the defect's image in the next cell. The values are for one frozen structure, whose spin can be gathered on fewer atoms than ESR finds. A real centre that hops or tunnels between like distortions shows their average, and one on another of the host's sites may differ.", "approximate_point_group": "C1", "shells": [{"nucleus": "¹³C", "count": 1, "role": "the defect's own", "place_Å": "-0.34 0.14 1.44", "from_the_nearest_atom_with_the_most_spin_Å": 2.6, "neighbours": "3 N at 1.36 to 1.39 Å", "spin_on_each_atom": {"HSE06": -0.001, "DD-PBE0": -0.001, "r²SCAN": 0.0, "PBEsol": 0.0}, "isotropic_a_MHz": {"HSE06": 0.21, "DD-PBE0": 0.2, "r²SCAN": 0.4, "PBEsol": 0.19}, "core's_part_of_a_in_HSE06_MHz": -0.11, "axial_b_MHz": {"HSE06": 0.85, "DD-PBE0": 0.85, "r²SCAN": 0.86, "PBEsol": 0.74}, "principal_values_in_HSE06_MHz": [1.92, -0.74, -0.54], "axis_of_b_in_HSE06": "0.81 -0.58 -0.05"}, {"nucleus": "⁴⁷Ti", "count": 1, "role": "the defect's own", "place_Å": "0.34 -0.14 -1.44", "from_the_nearest_atom_with_the_most_spin_Å": 3.33, "neighbours": "4 N at 1.85 to 1.97 Å", "spin_on_each_atom": {"HSE06": -0.003, "DD-PBE0": -0.003, "r²SCAN": -0.002, "PBEsol": 0.002}, "spin_in_its_sphere_in_HSE06": {"d": -0.002}, "isotropic_a_MHz": {"HSE06": 0.66, "DD-PBE0": 0.65, "r²SCAN": 0.76, "PBEsol": 0.74}, "core's_part_of_a_in_HSE06_MHz": -0.12, "axial_b_MHz": {"HSE06": 0.09, "DD-PBE0": 0.09, "r²SCAN": 0.12, "PBEsol": 0.22}, "principal_values_in_HSE06_MHz": [0.83, 0.65, 0.49], "quadrupole_coupling_eQVzz/h_MHz": {"HSE06": 40.7, "DD-PBE0": 40.8, "r²SCAN": 40.3, "PBEsol": 39.0}, "η_in_HSE06": 0.52}, {"nucleus": "¹⁴N", "count": 1, "role": "the one with the most spin in HSE06", "place_Å": "1.80 -1.34 1.31", "neighbours": "2 Si at 1.72 Å", "spin_on_each_atom": {"HSE06": 0.782, "DD-PBE0": 0.783, "r²SCAN": 0.753, "PBEsol": 0.653}, "spin_in_its_sphere_in_HSE06": {"s": 0.018, "p": 0.508}, "isotropic_a_MHz": {"HSE06": 24.2, "DD-PBE0": 23.8, "r²SCAN": 46.8, "PBEsol": 17.0}, "core's_part_of_a_in_HSE06_MHz": -36.8, "axial_b_MHz": {"HSE06": 37.2, "DD-PBE0": 37.3, "r²SCAN": 36.5, "PBEsol": 30.9}, "principal_values_in_HSE06_MHz": [98.6, -13.4, -12.7], "axis_of_b_in_HSE06": "0.00 0.00 1.00", "quadrupole_coupling_eQVzz/h_MHz": {"HSE06": 5.16, "DD-PBE0": 5.17, "r²SCAN": 4.91, "PBEsol": 4.18}, "η_in_HSE06": 0.64}, {"nucleus": "²⁹Si", "count": 1, "place_Å": "3.34 -0.58 1.33", "from_the_nearest_atom_with_the_most_spin_Å": 1.72, "neighbours": "4 N at 1.72 to 1.73 Å", "spin_on_each_atom": {"HSE06": 0.008, "DD-PBE0": 0.008, "r²SCAN": 0.004, "PBEsol": 0.009}, "spin_in_its_sphere_in_HSE06": {"s": -0.004, "p": -0.006, "d": 0.009}, "isotropic_a_MHz": {"HSE06": 32.0, "DD-PBE0": 31.9, "r²SCAN": 32.3, "PBEsol": 25.3}, "axial_b_MHz": {"HSE06": 0.55, "DD-PBE0": 0.55, "r²SCAN": 0.46, "PBEsol": 0.67}, "principal_values_in_HSE06_MHz": [33.1, 31.9, 31.1], "axis_of_b_in_HSE06": "-0.26 0.96 -0.03"}, {"nucleus": "²⁹Si", "count": 1, "place_Å": "1.53 -3.04 1.33", "from_the_nearest_atom_with_the_most_spin_Å": 1.72, "neighbours": "4 N at 1.72 to 1.73 Å", "spin_on_each_atom": {"HSE06": 0.011, "DD-PBE0": 0.011, "r²SCAN": 0.007, "PBEsol": 0.011}, "spin_in_its_sphere_in_HSE06": {"s": -0.003, "p": -0.006, "d": 0.01}, "isotropic_a_MHz": {"HSE06": 30.5, "DD-PBE0": 30.4, "r²SCAN": 30.8, "PBEsol": 23.6}, "axial_b_MHz": {"HSE06": 0.69, "DD-PBE0": 0.69, "r²SCAN": 0.69, "PBEsol": 0.76}, "principal_values_in_HSE06_MHz": [31.9, 30.4, 29.2]}, {"nucleus": "¹⁴N", "count": 1, "place_Å": "1.79 -1.34 -1.46", "from_the_nearest_atom_with_the_most_spin_Å": 2.77, "neighbours": "2 Si at 1.72 Å and 1 Ti at 1.88 Å", "spin_on_each_atom": {"HSE06": 0.076, "DD-PBE0": 0.075, "r²SCAN": 0.085, "PBEsol": 0.103}, "spin_in_its_sphere_in_HSE06": {"s": 0.003, "p": 0.055}, "isotropic_a_MHz": {"HSE06": 7.3, "DD-PBE0": 7.26, "r²SCAN": 9.28, "PBEsol": 5.66}, "core's_part_of_a_in_HSE06_MHz": -4.14, "axial_b_MHz": {"HSE06": 4.31, "DD-PBE0": 4.28, "r²SCAN": 4.78, "PBEsol": 5.35}, "principal_values_in_HSE06_MHz": [15.9, 3.04, 2.94], "axis_of_b_in_HSE06": "0.01 0.01 1.00", "quadrupole_coupling_eQVzz/h_MHz": {"HSE06": 0.81, "DD-PBE0": 0.82, "r²SCAN": 0.78, "PBEsol": 0.68}, "η_in_HSE06": 0.37}, {"nucleus": "¹⁴N", "count": 1, "place_Å": "1.68 -1.24 4.11", "from_the_nearest_atom_with_the_most_spin_Å": 2.81, "neighbours": "3 Si at 1.74 to 1.75 Å", "spin_on_each_atom": {"HSE06": 0.058, "DD-PBE0": 0.058, "r²SCAN": 0.066, "PBEsol": 0.081}, "spin_in_its_sphere_in_HSE06": {"s": 0.003, "p": 0.042}, "isotropic_a_MHz": {"HSE06": 5.55, "DD-PBE0": 5.51, "r²SCAN": 7.11, "PBEsol": 4.51}, "core's_part_of_a_in_HSE06_MHz": -3.22, "axial_b_MHz": {"HSE06": 3.43, "DD-PBE0": 3.41, "r²SCAN": 3.89, "PBEsol": 4.36}, "principal_values_in_HSE06_MHz": [12.4, 2.12, 2.11], "axis_of_b_in_HSE06": "-0.04 0.03 1.00", "quadrupole_coupling_eQVzz/h_MHz": {"HSE06": -1.92, "DD-PBE0": -1.93, "r²SCAN": -1.83, "PBEsol": -1.58}, "η_in_HSE06": 0.2}, {"nucleus": "¹⁴N", "count": 1, "place_Å": "4.16 -1.02 2.79", "from_the_nearest_atom_with_the_most_spin_Å": 2.8, "neighbours": "3 Si at 1.73 Å", "spin_on_each_atom": {"HSE06": 0.017, "DD-PBE0": 0.017, "r²SCAN": 0.019, "PBEsol": 0.023}, "spin_in_its_sphere_in_HSE06": {"s": 0.001, "p": 0.013}, "isotropic_a_MHz": {"HSE06": 1.5, "DD-PBE0": 1.52, "r²SCAN": 1.74, "PBEsol": 0.85}, "core's_part_of_a_in_HSE06_MHz": -0.96, "axial_b_MHz": {"HSE06": 1.18, "DD-PBE0": 1.18, "r²SCAN": 1.31, "PBEsol": 1.4}, "principal_values_in_HSE06_MHz": [3.87, 0.33, 0.31], "axis_of_b_in_HSE06": "0.75 0.35 0.56", "quadrupole_coupling_eQVzz/h_MHz": {"HSE06": -2.31, "DD-PBE0": -2.31, "r²SCAN": -2.21, "PBEsol": -2.11}, "η_in_HSE06": 0.08}], "agreement_between_methods": {"about": "Each is against HSE06. The overlap is 1 − Σ|s − s′|/Σ(|s| + |s′|) over all atoms, and is 1 where their spins are the same. The counts and the mean are over the shells above that have a principal value of 5 MHz or more in HSE06, and the mean is of the changes' sizes, in the principal value whose axis lies nearest to that of HSE06's largest. DD-PBE0 has nearly HSE06's share of exact exchange in this host, so their agreement is little test.", "DD-PBE0": {"overlap_of_the_atoms'_spins": 1.0, "shells_with_the_same_sign_of_a": "5 of 5", "same_strongest_shell": true, "mean_change_in_the_largest_principal_value_percent": 0}, "r²SCAN": {"overlap_of_the_atoms'_spins": 0.96, "shells_with_the_same_sign_of_a": "5 of 5", "same_strongest_shell": true, "mean_change_in_the_largest_principal_value_percent": 12}, "PBEsol": {"overlap_of_the_atoms'_spins": 0.87, "shells_with_the_same_sign_of_a": "5 of 5", "same_strongest_shell": true, "mean_change_in_the_largest_principal_value_percent": 14}}, "host_crystal": {"space_group": "P6_3/m", "primitive_cell_Å": ["0.0000 0.0000 -2.9061", "3.8027 -6.5865 0.0000", "-7.6055 0.0000 0.0000"], "supercell_matrix": [[0, 2, 1], [0, 1, -1], [-4, -1, 0]], "nearest_image_Å": 13.2}, "run_times": ["a rough start in PBEsol or PBEsol+U, an HSE06 relaxation, and the couplings in HSE06 and then in the three other methods, in VASP (168 atoms): 4,553 s on 16 vCPUs (AMD EPYC)."]}